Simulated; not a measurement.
{"formula": "CsAl(NH2)4", "space_group": "P4/n", "property": "surface energy and band edges", "of": {"face": "(0 0 1)", "termination": "4 H, with Cs at 0.81 Å beneath it as cut"}, "method": {"name": "r²SCAN+rVV10 on a slab, with HSE06 for the band edges that are marked so", "program": "dft", "known_error": "In our tests on ten faces, ionisation energies were on average 0.4 eV off in HSE06 and 0.8 in r²SCAN, and up to 1.1 and 1.7 too low (MgO), and seven faces' affinities 0.3 and 0.4 eV off on average, and up to 0.9 and 1.2; the surface energy is untested."}, "notes": ["The cut breaks only long contacts, 14.6 Cs–N (3.69 Å) per nm², for the two new faces together.", "The slab is bare and stoichiometric. A learned potential (PET-OMat) chose its cut and starting positions, from which r²SCAN+rVV10 relaxed it, with its middle held. A reconstruction may have been missed.", "The remaining notes are on the crystal's structure and ground state.", "The gap in r²SCAN+rVV10 is typically 20 to 30% too narrow, by our tests."], "values": {"surface_energy_J_per_m2": 0.17, "ionisation_energy_eV": 4.32, "electron_affinity_eV": 0.33, "ionisation_energy_hse06_eV": 4.96, "electron_affinity_hse06_eV": 0.02, "tensile_surface_stress_averaged_over_directions_N_per_m": 0.1, "outer_atoms_move_out_from_slab_middle_A": {"H": -0.03}}, "structure": {"origin_choice": 2, "cell": {"a": 7.392, "c": 5.208}, "sites": [["Cs", "2c", 0.25, 0.25, 0.2486], ["Al", "2a", 0.25, 0.75, 0], ["N", "8g", 0.0763, 0.6696, 0.2284], ["H", "8g", 0.0341, 0.4101, 0.7958], ["H", "8g", 0.0702, 0.7279, 0.4043]], "relaxed_in": "r²SCAN+rVV10", "starting_structure": "a calculated one from the Materials Project", "slab": {"atoms": 84, "thickness_A": 15.6, "surface_cell": {"a": 7.39, "b": 7.39, "gamma": 90.0}}}, "ground_state": {"method": "r²SCAN+rVV10", "program": "dft", "energy_above_hull_meV_per_atom": 0, "magnetic_order": "none"}, "run_times": {"this_property": ["The learned potential PET-OMat, first guess at the structure, which DFT may not use (28 atoms): 9 s on 4 vCPUs (Intel Xeon).", "The learned potential PET-OMat, screening and relaxations of candidate slabs, 4 runs: from 3.9 min (at most 128 atoms, 1 face) to 11 min (at most 128 atoms, 10 faces) on 16 vCPUs, summing to 28 min.", "r²SCAN+rVV10 relaxation in a fixed cell, 6 runs (cell with vacuum): from 15 s (56 atoms, 9 k-points, 5 steps) to 40 s (140 atoms, 6 k-points, 5 steps) on 16 vCPUs (AMD EPYC), summing to 2.4 min.", "r²SCAN+rVV10 single point, 8 runs (cell with vacuum): from 8 s (56 atoms, 6 k-points) to 32 s (140 atoms, 9 k-points) on 16 vCPUs (AMD EPYC), summing to 2.0 min.", "r²SCAN+rVV10 single point, 4 runs: from 5 s (28 atoms, 45 k-points) to 15 s (56 atoms, 4 k-points, cell with vacuum) on 4 vCPUs (AMD EPYC), summing to 43 s.", "r²SCAN+rVV10 single point with band energies, 3 runs (cell with vacuum): from 18 s (84 atoms, 9 k-points, bands at 11 k-points) to 81 s (140 atoms, 9 k-points, bands at 17 k-points) on 16 vCPUs (AMD EPYC), summing to 2.3 min.", "r²SCAN+rVV10 single point with band energies, 2 runs (28 atoms, bands at 1 k-point): 6 s (16 k-points) and 6 s (36 k-points) on 4 vCPUs (AMD EPYC).", "HSE06 single point with band energies (28 atoms, 16 k-points, bands at 2 k-points): 16 s on 16 vCPUs (AMD EPYC).", "HSE06 single point, 3 runs (cell with vacuum): from 26 s (56 atoms, 4 k-points) to 60 s (84 atoms, 4 k-points) on 16 vCPUs (AMD EPYC), summing to 1.9 min.", "Together these used 10 vCPU-hours.", "These runs were for 3 cuts of its faces together."]}}